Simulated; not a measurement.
{"molecule": "VPhCl3", "what": "The cross section and rate for the ionisation of trichloro(phenyl)vanadium by electrons, with its polarisability, in the gas", "formula": "C6H5Cl3V", "ligands": {"Ph": "phenyl"}, "about": "Each species is calculated as one molecule in vacuum, in its lowest form found. Molecules are chosen to fill series, and some have never been made.", "series": ["The ions of MPhCl3, in the gas", "The ions of VCl3X, in the gas"], "method": {"structure": "The lowest form found of the neutral, a doublet, from starts that the learned potential OrbMol-v2 proposed. It was relaxed in ωB97X-D3(BJ), in PySCF.", "cross_section": "The binary-encounter-Bethe (BEB) model of Kim and Rudd (Phys. Rev. A 50, 3954), a formula with no fitted constant, on the binding and kinetic energies of Hartree–Fock orbitals from PySCF 2.15.1. Those are in def2-TZVP. The level with the largest share (32%) of the orbital that ωB97X-D3(BJ)'s ion lacks is moved to ωB97M-V's vertical ionisation energy, as is any that lies above that, and the others keep Hartree–Fock's energies, which are often too deep. The rates depend strongly on those levels, so they're rougher than the peak. It's the total over all the ions that a collision gives, but leaves out excitation followed by autoionisation. Orbitals of like energies are listed together. Atoms beyond Ne have that basis uncontracted, and SBKJC core potentials, after Huo and Kim (Chem. Phys. Lett. 319, 576). Ionisation from those cores is left out.", "on_G₀W₀'s_levels": "The same sum, on ωB97X-D3(BJ)'s orbitals in that basis, with their binding energies from PySCF's G₀W₀ (density-fitted, by analytic continuation), and with no level moved. Each estimates a band of the photoelectron spectrum, without spin–orbit coupling, though beyond about 20 eV a real band often breaks up into satellites. Levels that DFT puts deeper than 40 eV only keep DFT's energies, and are marked so. A level's make-up is Löwdin's, in the free atoms' orbitals. Each spin has levels of its own, which only roughly stand for the ion's multiplets.", "dipole_and_polarisability": "ωB97M-V without its VV10 term, in PySCF, with all electrons in x2c-TZVPPall and diffuse functions. The polarisability is the electronic part alone, from the dipole in small static fields."}, "checks_against_measurements": ["On 1 measured peak cross section of a transition metal's compound, BEB on Hartree–Fock's levels is off by 0.30 Å² (2.0%), but that is too few to judge. BEB on G₀W₀'s levels is off by 9.7%.", "The rates, and the cross sections away from the peak, aren't checked.", "On 23 measured first photoelectron bands of transition metals' compounds (mostly closed shells), G₀W₀ is off by a mean of 0.25 eV (2.6%) and at most 0.7 eV, which passes the limit of 5% that was set beforehand. Their deeper levels aren't checked.", "On 16 measured polarisabilities (of hydrides, halides, three metallocenes and OsO4), ωB97M-V is off by a mean of 0.31 Å³ (3.6%), which passes the limit of 6% that was set beforehand, as do its trends. It had no case like this one, so this counts as unchecked."], "vertical_ionisation_energy_eV": {"ωB97M-V": 8.79, "PBE0-D3(BJ)": 8.51, "r²SCAN-D4": 7.96, "B2GP-PLYP-D3(BJ)": 7.75}, "Hartree–Fock_orbitals_[binding_eV,kinetic_eV,electrons]": [[10.3, 29.2, 3], [10.5, 29.0, 1], [12.0, 35.8, 1], [12.1, 24.2, 1], [12.1, 28.7, 1], [12.5, 44.8, 1], [12.7, 24.6, 2], [12.9, 25.2, 2], [13.1, 28.6, 1], [13.2, 34.3, 1], [13.4, 27.9, 1], [13.5, 24.0, 2], [13.7, 35.1, 1], [14.1, 32.4, 4], [14.4, 37.4, 2], [14.8, 24.9, 3], [15.3, 40.6, 1], [15.9, 55.5, 1], [16.3, 35.3, 1], [16.9, 33.4, 2], [17.2, 85.2, 1, "moved to the ionisation energy"], [18.0, 37.3, 3], [18.2, 70.9, 1], [19.9, 26.8, 2], [23.0, 40.6, 2], [23.3, 39.0, 2], [28.4, 42.5, 4], [29.3, 16.2, 6], [32.2, 39.3, 2], [56.2, 74.4, 1], [57.8, 74.8, 2], [61.0, 75.5, 2], [62.3, 75.4, 1], [90.5, 41.3, 1], [93.9, 41.4, 1], [306.8, 435.9, 12]], "BEB_cross_section_Å²": {"10 eV": 0.0535, "12 eV": 0.565, "15 eV": 2.76, "20 eV": 7.99, "30 eV": 15.5, "50 eV": 21.9, "70 eV": 23.4, "100 eV": 22.9, "200 eV": 18.3, "500 eV": 10.8, "1000 eV": 6.57}, "its_peak": {"eV": 76, "Å²": 23.5}, "BEB_rate_coefficient_for_Maxwellian_electrons_m³_per_s": {"kT = 2 eV": {"value": 4.3e-16, "with_the_methods'_highest_and_lowest_ionisation_energies": [4.3e-16, 5e-16]}, "kT = 3 eV": {"value": 3.9e-15, "with_the_methods'_highest_and_lowest_ionisation_energies": [3.9e-15, 4.2e-15]}, "kT = 5 eV": {"value": 2.8e-14, "with_the_methods'_highest_and_lowest_ionisation_energies": [2.8e-14, 2.9e-14]}, "kT = 10 eV": {"value": 1.5e-13, "with_the_methods'_highest_and_lowest_ionisation_energies": [1.5e-13, 1.6e-13]}}, "on_G₀W₀'s_levels": {"G₀W₀_levels_[binding_eV,kinetic_eV,electrons,make-up]": [[9.3, 89.2, 1, "49% Cl 3p, 43% V 3d"], [9.7, 31.3, 4, "90% C 2p"], [10.8, 54.6, 2, "57% C 2p"], [11.4, 24.7, 2, "100% Cl 3p"], [11.9, 26.6, 3, "88% Cl 3p"], [12.0, 25.2, 1, "84% Cl 3p"], [12.4, 27.9, 3, "79% Cl 3p"], [12.6, 27.2, 2, "84% Cl 3p"], [12.7, 35.9, 2, "56% C 2p, 24% H 1s"], [12.9, 49.1, 2, "62% Cl 3p, 30% V 3d"], [13.0, 37.4, 3, "78% Cl 3p"], [13.2, 26.1, 2, "84% C 2p"], [13.5, 32.3, 1, "75% Cl 3p"], [13.5, 37.9, 1, "71% Cl 3p"], [14.1, 35.5, 2, "64% C 2p"], [15.0, 33.0, 2, "72% C 2p, 25% H 1s"], [15.6, 38.7, 3, "73% C 2p"], [15.8, 36.5, 1, "50% C 2p, 30% H 1s"], [17.6, 27.0, 2, "61% C 2p, 26% H 1s"], [19.7, 40.9, 2, "53% C 2p, 31% C 2s"], [20.1, 39.5, 2, "51% C 2p, 30% C 2s"], [23.9, 43.5, 4, "60% C 2s, 28% C 2p"], [24.7, 16.4, 6, "91% Cl 3s"], [26.7, 39.8, 2, "72% C 2s"], [50.0, 74.0, 2, "98% V 3p", "DFT's"], [51.6, 74.5, 4, "99% V 3p", "DFT's"], [78.7, 40.9, 2, "97% V 3s", "DFT's"], [280.4, 435.4, 12, "99% C 1s", "DFT's"]], "BEB_cross_section_Å²": {"10 eV": 0.115, "12 eV": 0.96, "15 eV": 4.32, "20 eV": 10.6, "30 eV": 19.2, "50 eV": 26.1, "70 eV": 27.4, "100 eV": 26.6, "200 eV": 21.0, "500 eV": 12.2, "1000 eV": 7.41}, "its_peak": {"eV": 72, "Å²": 27.4}, "BEB_rate_coefficient_for_Maxwellian_electrons_m³_per_s": {"kT = 2 eV": 6.7e-16, "kT = 3 eV": 5.7e-15, "kT = 5 eV": 3.8e-14, "kT = 10 eV": 1.9e-13}, "agreement": "Its first level, at 9.32 eV, is 6% above ωB97M-V's vertical ionisation energy. Its peak is 17% above that on Hartree–Fock's levels, and its rate at kT = 3 eV is 45% above theirs."}, "in_ωB97M-V": {"dipole_moment_D": 3.11, "mean_polarisability_Å³": 23.3}, "atoms_in_ωB97X-D3(BJ)_Å": "V 0.000 0.000 0.000; C 1.750 -1.797 -1.545; C 2.125 -3.030 -2.085; C 1.333 -4.159 -1.866; C 0.161 -4.067 -1.108; C -0.221 -2.840 -0.568; C 0.573 -1.700 -0.786; H 2.372 -0.915 -1.719; H 3.040 -3.108 -2.678; H 1.630 -5.122 -2.290; H -0.456 -4.954 -0.940; H -1.140 -2.771 0.023; Cl -2.012 0.264 -0.665; Cl 1.229 1.573 -0.785; Cl 0.316 -0.315 2.082", "run_times": ["ωB97X-D3(BJ) relaxations of a neutral species, with its vibrations, and its single points in four functionals and with spin–orbit coupling, and its ions at that structure, its Hartree–Fock orbitals and its dipole in small fields, in PySCF (15 atoms): 2,663 s on 8 vCPUs (AMD EPYC).", "ωB97X-D3(BJ) single points of a neutral and its cation, with the neutral's Hartree–Fock orbitals and G0W0 levels, in PySCF (15 atoms): 650 s on 8 vCPUs (AMD EPYC)."]}